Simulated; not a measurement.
{"formula": "LaNi4Si4", "space_group": "I4/m", "property": "electric field gradients and quadrupole couplings", "method": {"name": "r²SCAN", "program": "our DFT code", "known_error": "In our tests on 74 crystals, 83 quadrupole couplings of various elements lay typically 10% from the measured ones, and within 25% four times in five, though small ones can be far off."}, "notes": ["The gradients are for atoms at rest. Vzz is the tensor's principal value of largest size. A coupling is the size of eQVzz/h, for the isotope's tabulated quadrupole moment Q (Stone, IAEA, INDC(NDS)-0833, 2021).", "The gradient at Ni is less sure than the known error says. In our repeats of gradients over 0.3 × 10²¹ V/m² that passed our other checks, our DFT code's and VASP's sizes differed by over a quarter at 17 of 48 sites of Ni and 12 of 44 of Ir, against 4% of all others."], "caution": "Some of these results are doubtful; see the notes after them.", "structure": {"cell": {"a": 7.859, "c": 4.297}, "sites": [["La", "2a", 0, 0, 0], ["Ni", "8h", 0.1867, 0.326, 0], ["Si", "8h", 0.1218, 0.6085, 0]], "relaxed_in": "r²SCAN", "starting_structure": "a calculated one from the Alexandria database"}, "values": {"sites": {"La": {"Vzz_1e21_V_per_m2": 12.1, "asymmetry": 0.0, "Vzz_axis": "along c", "isotope": "139La", "quadrupole_coupling_size_MHz": 60.1, "highest_NQR_line_MHz": 12.9}, "Ni": {"Vzz_1e21_V_per_m2": -0.61, "asymmetry": 0.92, "isotope": "61Ni", "quadrupole_coupling_size_MHz": 2.38, "highest_NQR_line_MHz": 1.35}, "Si": {"Vzz_1e21_V_per_m2": -2.44, "asymmetry": 0.69}}}, "ground_state": {"method": "r²SCAN", "program": "our DFT code", "energy_above_hull_meV_per_atom": 74, "magnetic_order": "none"}, "notes_on_the_results": {"notes": ["At Ni and Si, a coarser mesh of k-points may change the gradient by up to a quarter, or by 0.04 × 10²¹ V/m² where it is small.", "Where the asymmetry is near 1, Vzz's sign and axis say little."]}, "run_times": {"this_property": ["Our DFT code, r²SCAN single point with electric field gradients, 2 runs (9 atoms): 7 s (1,440 k-points) and 30 s (3,072 k-points) on 16 vCPUs."]}}